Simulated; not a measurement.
{"formula": "Sr2Ag3", "space_group": "Cmcm", "property": "electric field gradients and quadrupole couplings", "method": {"name": "r²SCAN", "program": "dft", "known_error": "In our tests on 74 crystals, 83 quadrupole couplings of various elements lay typically 10% from the measured ones, and within 25% four times in five, though small ones can be far off."}, "notes": ["The gradients are for atoms at rest. Vzz is the tensor's principal value of largest size. A coupling is the size of eQVzz/h, for the isotope's tabulated quadrupole moment Q (Stone, IAEA, INDC(NDS)-0833, 2021). A site's number counts its element's sites in the structure's order."], "caution": "Some of these results are doubtful; see the notes after them.", "structure": {"cell": {"a": 4.228, "b": 28.88, "c": 4.726}, "sites": [["Sr", "4c", 0, 0.0708, 0.25], ["Sr", "4c", 0, 0.797, 0.25], ["Ag", "4c", 0, 0.3822, 0.25], ["Ag", "4c", 0, 0.4765, 0.25], ["Ag", "4c", 0, 0.6711, 0.25]], "relaxed_in": "r²SCAN", "starting_structure": "a calculated one from the Alexandria database"}, "values": {"sites": {"Sr1": {"Vzz_1e21_V_per_m2": -1.0, "asymmetry": 0.79, "Vzz_axis": "along a", "isotope": "87Sr", "quadrupole_coupling_size_MHz": 7.39, "highest_NQR_line_MHz": 1.17}, "Sr2": {"Vzz_1e21_V_per_m2": 0.28, "asymmetry": 0.71, "Vzz_axis": "along c", "isotope": "87Sr", "quadrupole_coupling_size_MHz": 2.03, "highest_NQR_line_MHz": 0.325}, "Ag1": {"Vzz_1e21_V_per_m2": 7.83, "asymmetry": 0.0}, "Ag2": {"Vzz_1e21_V_per_m2": 8.37, "asymmetry": 0.09}, "Ag3": {"Vzz_1e21_V_per_m2": 6.81, "asymmetry": 0.13}}}, "ground_state": {"method": "r²SCAN", "program": "dft", "energy_above_hull_meV_per_atom": 17, "magnetic_order": "none"}, "notes_on_the_results": {"notes": ["At Sr2, a coarser mesh of k-points changes the gradient by 13%.", "At Ag1, Ag2 and Ag3, a coarser mesh of k-points may change the gradient by up to a quarter, or by 0.04 × 10²¹ V/m² where it is small."]}, "run_times": {"this_property": ["r²SCAN single point with electric field gradients, 2 runs (10 atoms): 13 s (630 k-points) and 30 s (1,440 k-points) on 16 vCPUs (AMD EPYC)."]}}